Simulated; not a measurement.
{"material": "CoAl(110) on NbB(111) (CrB structure)", "family": "metal films on borides", "design": {"metal": "CoAl(110)", "substrate": "NbB(111)"}, "interface": "CoAl(110) on NbB(111) (CrB structure)", "metal_structure": "caesium chloride", "model": "A clean film on a clean face, at 0 K. It is strained to a common cell with at least six of its atoms to a layer, and never to a smaller one or a multiple of that, even where the two lattices match, so it usually meets the face at many different sites. The work of adhesion is the work to part them, or twice the metal's surface energy if that is less. The contact angle follows from it by the Young–Dupré equation.", "method": "r²SCAN+rVV10 with PAW at 450 eV, in the DFT code. The learned potential PET-MAD searched for the face's reconstruction and the film's placing, and DFT relaxed the lowest that it found, with the ceramic's lower half held and the film's outer layers rigid. There is no dipole correction. Each material's crystal and surface energy, and an insulator's band edges, were calculated once beforehand, and aren't among this design's timed runs.", "check_against_measurements": {"summary": "The work of adhesion was compared with published wetting, mostly read at second hand (Samsonov 1973, Passerone 2006 and 2007, and others). Nearly all is of liquid drops, whose works were divided by 0.78, the median ratio of the liquids' measured tensions to the calculated surface energies. On 18 pairs, changes were 1.21 J/m² off, against 1.36 for predicting none. All 18 were calculated to wet fully, though 13 were measured at over 90°, perhaps on oxidised faces. Each value is then twice the metal's surface energy, whatever the substrate. With one disputed pair, Cu on TiB₂, the method is no better than predicting no change. The height is unchecked. Those pairs are all on TiB₂, ZrB₂ and HfB₂, so the other borides are unchecked, as are films of Sb, Bi and compounds.", "properties": {"work of adhesion": {"bar": "missed, with an error in a change of 1.21 J/m² where at most 0.45 was allowed, and 55% of signs right where 80% were needed", "least_change_taken_as_resolved": "1.3 J/m²"}}}, "known_limit": "The work to part is the strained film's, while the metal's surface energy is the unstrained one. The contact angle, the cap on the work of adhesion and any interface energy therefore mix the two, and may be biased where the strain changes the film's area by over 5%, as it does in this cell. The size of that bias wasn't calculated.", "warnings": ["The film is perfectly ordered, and none of its elements is let gather at a face. Its contact angle is only formal."], "work_of_adhesion_J_per_m2": 4.06, "work_to_part_J_per_m2": 4.06, "work_to_part_before_sides_relax_J_per_m2": 5.2, "work_to_part_by_PET_MAD_J_per_m2": 3.74, "given_back_as_sides_relax_J_per_m2": {"film": 0.86, "ceramic": 0.28}, "contact_angle_degrees": 59, "metal_surface_energy_J_per_m2": 2.67, "ceramic_surface_energy_mean_of_both_faces_J_per_m2": 3.44, "first_layer_above_highest_ceramic_atom_angstrom": 1.68, "first_layer_to_nearest_ceramic_atom": {"Al–B": {"least_angstrom": 2.29, "mean_angstrom": 2.53, "film_atoms": 10, "film_atoms_near_the_least": 7, "near_means_within_angstrom": 0.35}, "Al–Nb": {"least_angstrom": 2.59, "mean_angstrom": 2.75, "film_atoms": 10, "film_atoms_near_the_least": 9, "near_means_within_angstrom": 0.35}, "Co–B": {"least_angstrom": 2.01, "mean_angstrom": 2.39, "film_atoms": 10, "film_atoms_near_the_least": 7, "near_means_within_angstrom": 0.35}, "Co–Nb": {"least_angstrom": 2.45, "mean_angstrom": 2.62, "film_atoms": 10, "film_atoms_near_the_least": 9, "near_means_within_angstrom": 0.35}}, "in_the_top_angstrom_of_a_cell_of_the_bare_face": "2 B and 2 Nb", "area_angstrom2": 103.0, "film_principal_strains": [-0.0332, -0.0513], "angle_as_laid_between_film_shortest_in_plane_bond_and_face_shortest_repeat_degrees": 35.1, "k_mesh": [6, 1, 1], "crystals": ["NbB is indexed in Cmcm, with a = 3.293 Å, b = 8.729 Å, c = 3.163 Å, as DFT relaxed it. It started from the Crystallography Open Database's entry 1511254, which PET-MAD relaxed first.", "CoAl is indexed in Pm-3m, with a = 2.818 Å, as DFT relaxed it. It started from the Materials Project's entry mp-284, which PET-MAD relaxed first."], "structure_relaxed_by_PET_MAD": {"cell_angstrom": [[-4.665, 0.0, 0.0], [-1.147, -22.078, 0.0], [0.0, 0.0, 26.373]], "elements": ["B", "B", "B", "B", "B", "Nb", "Nb", "Nb", "Nb", "Nb", "Nb", "Nb", "Nb", "Nb", "Nb", "B", "B", "B", "B", "B", "B", "B", "B", "B", "B", "Nb", "Nb", "Nb", "Nb", "Nb", "Nb", "Nb", "Nb", "Nb", "Nb", "B", "B", "B", "B", "B", "B", "B", "B", "B", "B", "Nb", "Nb", "Nb", "Nb", "Nb", "Nb", "Nb", "Nb", "Nb", "Nb", "B", "B", "B", "B", "B", "B", "B", "B", "B", "B", "Nb", "Nb", "Nb", "Nb", "Nb", "Nb", "Nb", "Nb", "Nb", "Nb", "B", "B", "B", "B", "B", "Al", "Al", "Al", "Al", "Al", "Al", "Al", "Al", "Al", "Al", "Co", "Co", "Co", "Co", "Co", "Co", "Co", "Co", "Co", "Co", "Al", "Al", "Al", "Al", "Al", "Al", "Al", "Al", "Al", "Al", "Co", "Co", "Co", "Co", "Co", "Co", "Co", "Co", "Co", "Co", "Al", "Al", "Al", "Al", "Al", "Al", "Al", "Al", "Al", "Al", "Co", "Co", "Co", "Co", "Co", "Co", "Co", "Co", "Co", "Co", "Al", "Al", "Al", "Al", "Al", "Al", "Al", "Al", "Al", "Al", "Co", "Co", "Co", "Co", "Co", "Co", "Co", "Co", "Co", "Co"], "positions_angstrom": [[-3.412, -13.725, 5.5], [-2.25, -9.309, 5.5], [-1.087, -4.894, 5.5], [-4.59, -0.478, 5.5], [-4.574, -18.14, 5.5], [-4.642, -15.77, 5.596], [-3.479, -11.354, 5.596], [-2.317, -6.939, 5.596], [-1.155, -2.523, 5.596], [-1.139, -20.186, 5.596], [-2.28, -17.51, 6.088], [-1.118, -13.094, 6.088], [-4.621, -8.679, 6.088], [-3.458, -4.263, 6.088], [-3.443, -21.926, 6.088], [-2.422, -15.121, 6.096], [-1.26, -10.705, 6.096], [-4.763, -6.29, 6.096], [-3.6, -1.874, 6.096], [-3.585, -19.536, 6.096], [-3.392, -16.01, 7.583], [-2.23, -11.595, 7.583], [-1.067, -7.179, 7.583], [-4.57, -2.763, 7.583], [-4.554, -20.426, 7.583], [-3.512, -13.614, 7.799], [-2.349, -9.198, 7.799], [-1.187, -4.783, 7.799], [-0.025, -0.367, 7.799], [-4.674, -18.03, 7.799], [-1.137, -15.374, 8.24], [-4.639, -10.959, 8.24], [-3.477, -6.543, 8.24], [-2.315, -2.128, 8.24], [-2.299, -19.79, 8.24], [-2.428, -17.395, 8.431], [-1.266, -12.98, 8.431], [-4.768, -8.564, 8.431], [-3.606, -4.148, 8.431], [-3.59, -21.811, 8.431], [-2.238, -13.875, 9.822], [-1.035, -9.462, 9.85], [-4.528, -5.039, 9.838], [-3.39, -0.628, 9.826], [-3.416, -18.288, 9.833], [-3.56, -15.902, 10.003], [-2.328, -11.48, 10.026], [-1.154, -7.066, 10.008], [-4.664, -2.653, 10.013], [-4.708, -20.311, 10.005], [-1.194, -17.644, 10.521], [-4.646, -13.25, 10.467], [-3.439, -8.831, 10.449], [-2.273, -4.409, 10.479], [-2.297, -22.066, 10.488], [-1.334, -15.254, 10.644], [-4.748, -10.852, 10.672], [-3.566, -6.42, 10.633], [-2.42, -2.011, 10.646], [-2.483, -19.657, 10.654], [-2.332, -16.131, 12.02], [-0.996, -11.756, 12.054], [-4.48, -7.315, 12.01], [-3.319, -2.904, 12.001], [-3.435, -20.565, 11.997], [-2.426, -13.754, 12.23], [-1.108, -9.334, 12.297], [-4.572, -4.935, 12.292], [-3.485, -0.549, 12.261], [-3.592, -18.19, 12.284], [-4.772, -15.518, 12.618], [-3.42, -11.135, 12.647], [-2.214, -6.666, 12.54], [-1.076, -2.276, 12.596], [-1.208, -19.925, 12.582], [-1.398, -17.481, 13.022], [-4.732, -13.172, 12.821], [-3.456, -8.686, 12.753], [-2.275, -4.273, 12.947], [-2.33, -21.989, 12.939], [-6.701, -7.65, 14.929], [-8.175, -9.696, 14.879], [-5.008, -11.993, 14.773], [-6.317, -14.228, 14.822], [-7.739, -16.399, 14.625], [-4.66, -18.676, 14.845], [-6.204, -20.843, 14.972], [-7.95, -22.977, 14.793], [-4.76, -25.183, 14.439], [-6.336, -27.508, 14.892], [-4.427, -7.506, 14.092], [-5.822, -9.841, 14.825], [-7.331, -12.016, 14.889], [-3.994, -14.178, 14.728], [-5.42, -16.48, 14.857], [-6.97, -18.59, 14.735], [-8.386, -20.694, 14.001], [-5.627, -23.032, 14.743], [-7.106, -25.326, 14.833], [-8.679, -27.422, 14.727], [-3.55, -6.509, 16.801], [-4.997, -8.69, 16.81], [-6.505, -10.924, 16.86], [-7.997, -13.13, 16.859], [-4.797, -15.326, 16.838], [-6.337, -17.543, 16.844], [-7.881, -19.761, 16.786], [-4.727, -21.951, 16.836], [-6.28, -24.17, 16.81], [-7.842, -26.376, 16.85], [-7.324, -8.719, 16.925], [-4.176, -10.907, 16.883], [-5.654, -13.129, 16.869], [-7.141, -15.343, 16.834], [-3.99, -17.544, 16.857], [-5.55, -19.731, 16.925], [-7.062, -21.963, 16.877], [-8.624, -24.164, 16.802], [-5.491, -26.365, 16.846], [-5.882, -6.503, 16.893], [-6.561, -7.609, 18.881], [-8.075, -9.817, 18.881], [-4.924, -12.024, 18.881], [-6.438, -14.232, 18.881], [-7.952, -16.44, 18.881], [-4.802, -18.648, 18.881], [-6.316, -20.856, 18.881], [-7.83, -23.063, 18.881], [-4.679, -25.271, 18.881], [-6.193, -27.479, 18.881], [-4.228, -7.609, 18.881], [-5.742, -9.817, 18.881], [-7.257, -12.024, 18.881], [-4.106, -14.232, 18.881], [-5.62, -16.44, 18.881], [-7.134, -18.648, 18.881], [-8.648, -20.856, 18.881], [-5.498, -23.063, 18.881], [-7.012, -25.271, 18.881], [-8.526, -27.479, 18.881], [-3.471, -6.505, 20.873], [-4.985, -8.713, 20.873], [-6.5, -10.92, 20.873], [-8.014, -13.128, 20.873], [-4.863, -15.336, 20.873], [-6.377, -17.544, 20.873], [-7.891, -19.752, 20.873], [-4.74, -21.96, 20.873], [-6.254, -24.167, 20.873], [-7.769, -26.375, 20.873], [-7.318, -8.713, 20.873], [-4.167, -10.92, 20.873], [-5.681, -13.128, 20.873], [-7.195, -15.336, 20.873], [-4.044, -17.544, 20.873], [-5.559, -19.752, 20.873], [-7.073, -21.96, 20.873], [-8.587, -24.167, 20.873], [-5.436, -26.375, 20.873], [-5.804, -6.505, 20.873]]}, "structure_relaxed_by_DFT": {"cell_angstrom": [[-4.665, 0.0, 0.0], [-1.147, -22.078, 0.0], [0.0, 0.0, 26.373]], "elements": ["B", "B", "B", "B", "B", "Nb", "Nb", "Nb", "Nb", "Nb", "Nb", "Nb", "Nb", "Nb", "Nb", "B", "B", "B", "B", "B", "B", "B", "B", "B", "B", "Nb", "Nb", "Nb", "Nb", "Nb", "Nb", "Nb", "Nb", "Nb", "Nb", "B", "B", "B", "B", "B", "B", "B", "B", "B", "B", "Nb", "Nb", "Nb", "Nb", "Nb", "Nb", "Nb", "Nb", "Nb", "Nb", "B", "B", "B", "B", "B", "B", "B", "B", "B", "B", "Nb", "Nb", "Nb", "Nb", "Nb", "Nb", "Nb", "Nb", "Nb", "Nb", "B", "B", "B", "B", "B", "Al", "Al", "Al", "Al", "Al", "Al", "Al", "Al", "Al", "Al", "Co", "Co", "Co", "Co", "Co", "Co", "Co", "Co", "Co", "Co", "Al", "Al", "Al", "Al", "Al", "Al", "Al", "Al", "Al", "Al", "Co", "Co", "Co", "Co", "Co", "Co", "Co", "Co", "Co", "Co", "Al", "Al", "Al", "Al", "Al", "Al", "Al", "Al", "Al", "Al", "Co", "Co", "Co", "Co", "Co", "Co", "Co", "Co", "Co", "Co", "Al", "Al", "Al", "Al", "Al", "Al", "Al", "Al", "Al", "Al", "Co", "Co", "Co", "Co", "Co", "Co", "Co", "Co", "Co", "Co"], "positions_angstrom": [[-3.412, -13.725, 5.5], [-2.25, -9.309, 5.5], [-1.087, -4.894, 5.5], [-4.59, -0.478, 5.5], [-4.574, -18.14, 5.5], [-4.642, -15.77, 5.596], [-3.479, -11.354, 5.596], [-2.317, -6.939, 5.596], [-1.155, -2.523, 5.596], [-1.139, -20.186, 5.596], [-2.28, -17.51, 6.088], [-1.118, -13.094, 6.088], [-4.621, -8.679, 6.088], [-3.458, -4.263, 6.088], [-3.443, -21.926, 6.088], [-2.422, -15.121, 6.096], [-1.26, -10.705, 6.096], [-4.763, -6.29, 6.096], [-3.6, -1.874, 6.096], [-3.585, -19.536, 6.096], [-3.392, -16.01, 7.583], [-2.23, -11.595, 7.583], [-1.067, -7.179, 7.583], [-4.57, -2.763, 7.583], [-4.554, -20.426, 7.583], [-3.512, -13.614, 7.799], [-2.349, -9.198, 7.799], [-1.187, -4.783, 7.799], [-0.025, -0.367, 7.799], [-4.674, -18.03, 7.799], [-1.137, -15.374, 8.24], [-4.639, -10.959, 8.24], [-3.477, -6.543, 8.24], [-2.315, -2.128, 8.24], [-2.299, -19.79, 8.24], [-2.428, -17.395, 8.431], [-1.266, -12.98, 8.431], [-4.768, -8.564, 8.431], [-3.606, -4.148, 8.431], [-3.59, -21.811, 8.431], [-2.238, -13.869, 9.801], [-1.034, -9.458, 9.841], [-4.535, -5.026, 9.823], [-3.388, -0.621, 9.804], [-3.421, -18.279, 9.821], [-3.56, -15.896, 9.986], [-2.336, -11.478, 10.001], [-1.156, -7.062, 9.996], [-4.671, -2.642, 9.986], [-4.705, -20.304, 9.996], [-1.209, -17.632, 10.507], [-4.658, -13.227, 10.451], [-3.442, -8.808, 10.439], [-2.291, -4.388, 10.467], [-2.296, -22.044, 10.461], [-1.34, -15.235, 10.614], [-4.746, -10.834, 10.658], [-3.578, -6.405, 10.615], [-2.428, -1.991, 10.618], [-2.488, -19.65, 10.638], [-2.337, -16.122, 12.012], [-0.995, -11.748, 12.055], [-4.485, -7.283, 11.992], [-3.329, -2.884, 11.982], [-3.431, -20.574, 11.974], [-2.419, -13.743, 12.199], [-1.093, -9.31, 12.299], [-4.576, -4.911, 12.26], [-3.486, -0.534, 12.225], [-3.585, -18.178, 12.273], [-4.767, -15.505, 12.582], [-3.398, -11.106, 12.63], [-2.214, -6.632, 12.518], [-1.08, -2.248, 12.558], [-1.2, -19.917, 12.562], [-1.394, -17.482, 13.009], [-4.725, -13.162, 12.807], [-3.448, -8.635, 12.753], [-2.284, -4.232, 12.95], [-2.358, -21.974, 12.899], [-6.729, -7.619, 14.913], [-8.226, -9.663, 14.872], [-5.052, -11.963, 14.731], [-6.312, -14.227, 14.79], [-7.734, -16.383, 14.606], [-4.649, -18.687, 14.843], [-6.19, -20.809, 14.973], [-7.949, -22.947, 14.768], [-4.763, -25.142, 14.43], [-6.346, -27.489, 14.877], [-4.472, -7.46, 14.048], [-5.876, -9.817, 14.747], [-7.375, -12.0, 14.839], [-3.99, -14.143, 14.692], [-5.406, -16.486, 14.804], [-6.954, -18.569, 14.711], [-8.363, -20.66, 13.964], [-5.628, -22.991, 14.668], [-7.106, -25.312, 14.792], [-8.686, -27.383, 14.69], [-3.556, -6.492, 16.783], [-5.019, -8.679, 16.787], [-6.522, -10.905, 16.828], [-8.0, -13.119, 16.838], [-4.797, -15.314, 16.804], [-6.33, -17.524, 16.828], [-7.882, -19.746, 16.776], [-4.733, -21.935, 16.821], [-6.279, -24.147, 16.774], [-7.842, -26.356, 16.83], [-7.341, -8.708, 16.902], [-4.194, -10.902, 16.85], [-5.659, -13.11, 16.826], [-7.14, -15.326, 16.799], [-3.983, -17.527, 16.832], [-5.553, -19.708, 16.914], [-7.067, -21.946, 16.85], [-8.622, -24.147, 16.768], [-5.492, -26.348, 16.816], [-5.888, -6.487, 16.865], [-6.564, -7.594, 18.866], [-8.078, -9.802, 18.866], [-4.927, -12.009, 18.866], [-6.442, -14.217, 18.866], [-7.956, -16.425, 18.866], [-4.805, -18.633, 18.866], [-6.319, -20.84, 18.866], [-7.833, -23.048, 18.866], [-4.682, -25.256, 18.866], [-6.196, -27.464, 18.866], [-4.232, -7.594, 18.866], [-5.746, -9.802, 18.866], [-7.26, -12.009, 18.866], [-4.109, -14.217, 18.866], [-5.623, -16.425, 18.866], [-7.137, -18.633, 18.866], [-8.652, -20.84, 18.866], [-5.501, -23.048, 18.866], [-7.015, -25.256, 18.866], [-8.529, -27.464, 18.866], [-3.475, -6.49, 20.859], [-4.989, -8.698, 20.859], [-6.503, -10.905, 20.859], [-8.017, -13.113, 20.859], [-4.866, -15.321, 20.859], [-6.38, -17.529, 20.859], [-7.894, -19.737, 20.859], [-4.744, -21.944, 20.859], [-6.258, -24.152, 20.859], [-7.772, -26.36, 20.859], [-7.321, -8.698, 20.859], [-4.17, -10.905, 20.859], [-5.684, -13.113, 20.859], [-7.199, -15.321, 20.859], [-4.048, -17.529, 20.859], [-5.562, -19.737, 20.859], [-7.076, -21.944, 20.859], [-8.59, -24.152, 20.859], [-5.44, -26.36, 20.859], [-5.807, -6.49, 20.859]]}, "notes_on_the_results": {"warnings": ["The ceramic's top, from which the height is taken, is at its highest B, and 0.27 Å above the bare face's. Of the atoms in its outer 1 Å, 3 of 10 B have risen by 0.16 to 0.27 Å, 3 of 10 Nb have risen by 0.11 to 0.15 Å, 4 of 10 B have sunk by 0.14 to 0.17 Å and 1 of 10 Nb has sunk by 0.12 Å. The rest have kept their heights within 0.1 Å."]}, "run_times": ["search of a film's placings with PET-MAD (160 atoms): 107 s on 16 vCPUs (AMD EPYC).", "r²SCAN+rVV10 relaxation of a slab, 5 runs (80 to 160 atoms): 104 to 564 s each on 16 vCPUs (AMD EPYC, Intel Xeon)."]}